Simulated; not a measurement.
{"formula": "Cd(VO)2(PO4)2", "space_group": "P2_1/c", "property": "relaxed structure and formation energy", "method": {"name": "r²SCAN+U (U = 1 eV on V)", "program": "dft", "known_error": "On oxides and halides with a U in our tests, it missed measured formation enthalpies by 0.03 eV per atom and volumes by 1% on average. Its competing phases and elements may have used any of our builds. Put on one zero, their energies agreed within 0.13 meV per atom in nine of ten, but about one magnetic run in fifty ended in another state."}, "notes": ["A learned potential took the relaxation's first steps, and DFT finished it. No distortion of lower symmetry was looked for, except any that an order of spins or orbitals brings, so the crystal may be unstable against one.", "The hull is built from a list of measured and predicted phases of these elements, in the same method. Most of those were relaxed by a learned potential and then loosely by DFT, which in a few left the potential's cell as it was.", "The energies of the metals with a U, and of O₂, F₂ and Cl₂, each have a shift that is fitted to measured formation enthalpies.", "A label such as V1 counts that element's sites, in the structure's order.", "The formation energy is relative to hcp Cd, V's fitted energy, black P (measured enthalpies usually start from red P or else from white P, which lies higher) and O₂'s fitted energy.", "In our tests on six oxides and oxyhalides of Ti or V with one d electron, the gap in r²SCAN with a U was 0.1 to 0.7 eV too narrow in three, but about 0.8 too wide in the three whose measured gaps are only 0.1 to 0.2 eV.", "r²SCAN+U can choose the wrong magnetic order, or give one to a crystal that really has none.", "A U can give moments to a compound with one d electron that really has none, as it does the metal SrVO₃, and VO₂, whose ions really pair."], "caution": "Some of these results are doubtful; see the notes after them.", "values": {"formation_energy_eV_per_atom": -2.392, "energy_above_hull_meV_per_atom": 0, "band_gap_eV": 1.91, "gap_is_direct": true, "least_direct_gap_eV": 1.91, "density_g_per_cm3": 4.08, "volume_Å3_per_atom": 11.83, "magnetic_order": "ferromagnetic", "kind_of_order_is_decided_in_this_method": false, "net_moment_μB_per_formula_unit": 2.0, "dimensions_of_bonding": 3, "is_polar": false, "nearest_neighbours_Å": {"P–O": 1.52, "V–O": 1.61, "Cd–O": 2.22}, "neighbours": {"Cd": "6 O (4 at 2.22 to 2.30 and 2 at 2.60 to 2.73 Å) [2 more O at 3.02 to 3.06 Å]", "V1": "6 O (1 at 1.61, 4 at 1.95 to 2.06 and 1 at 2.32 Å) [VO₆ octahedron, uneven bonds, angles 74 to 111°]", "V2": "6 O (1 at 1.63 and 5 at 1.94 to 2.24 Å) [VO₆ octahedron, uneven bonds, angles 75 to 103°]", "P1 and P2": "4 O at 1.52 to 1.56 Å", "O1, O6 and O8": "1 P at 1.55 to 1.56 Å, 1 V at 1.99 to 2.06 Å and 1 Cd at 2.22 to 2.30 Å", "O2": "1 P at 1.56 Å and 2 V at 2.00 and 2.32 Å", "O3": "2 V at 1.61 and 2.24 Å (137° apart)", "O4": "1 V at 1.63 Å and 1 Cd at 2.23 Å (V–O–Cd 158°)", "O5 and O10": "1 P at 1.53 Å, 1 V at 2.00 to 2.01 Å (P–O–V 131 to 133°) and 1 Cd at 2.60 to 2.73 Å", "O7 and O9": "1 P at 1.52 Å and 1 V at 1.94 to 1.95 Å (P–O–V 131 to 145°)"}, "shortest_distances_of_other_pairs_Å": {"Cd–V": 3.43, "V–V": 3.46}, "lowest_mixture_of_other_formulas": [{"formula": "V4O5(PO4)2", "space_group": "P1", "share_of_atoms": 0.633, "formation_energy_eV_per_atom": -2.478, "structure_is_from": "the Materials Project"}, {"formula": "Cd2P2O7", "space_group": "P-1", "share_of_atoms": 0.367, "formation_energy_eV_per_atom": -2.222, "structure_is_from": "the Materials Project"}], "energy_above_that_mixture_meV_per_atom": -8}, "measured": ["Measured at an unlisted temperature: a = 5.187 Å, b = 7.959 Å, c = 17.187 Å and β = 92.74° (European Journal of Solid State Inorganic Chemistry 30, 393, 1993; COD 1001519). The relaxed volume is 0.1% larger. In the measured cell, the relaxed fractional coordinates put every atom within 0.08 Å of its measured place.", "Measured: volume 11.81 Å³/atom (diffraction)."], "structure": {"cell": {"a": 5.179, "b": 7.963, "c": 17.224, "beta": 92.83}, "sites": [["Cd", "4e", 0.0944, 0.2239, 0.1829], ["V", "4e", 0.1583, 0.6258, 0.569], ["V", "4e", 0.457, 0.0332, 0.3518], ["P", "4e", 0.3348, 0.0628, 0.8151], ["P", "4e", 0.3595, 0.2323, 0.5154], ["O", "4e", 0.0949, 0.0109, 0.8596], ["O", "4e", 0.1353, 0.1371, 0.0111], ["O", "4e", 0.2051, 0.6951, 0.1103], ["O", "4e", 0.2321, 0.5926, 0.8171], ["O", "4e", 0.3016, 0.5203, 0.2352], ["O", "4e", 0.3225, 0.2452, 0.3002], ["O", "4e", 0.3257, 0.106, 0.4496], ["O", "4e", 0.3278, 0.1437, 0.5951], ["O", "4e", 0.3828, 0.6771, 0.4847], ["O", "4e", 0.4141, 0.5078, 0.642]], "relaxed_in": "r²SCAN+U (U = 1 eV on V)", "before_relaxation": {"source": "a measured one from the Crystallography Open Database", "space_group": "P2_1/c", "cell": {"a": 5.187, "b": 7.959, "c": 17.187, "beta": 92.74}, "sites": [["Cd", "4e", 0.1054, 0.2189, 0.1819], ["V", "4e", 0.1562, 0.6247, 0.5683], ["V", "4e", 0.452, 0.0323, 0.3516], ["P", "4e", 0.334, 0.063, 0.8147], ["P", "4e", 0.3604, 0.2324, 0.5157], ["O", "4e", 0.0954, 0.01, 0.859], ["O", "4e", 0.1359, 0.1373, 0.0126], ["O", "4e", 0.1933, 0.6957, 0.1096], ["O", "4e", 0.2258, 0.592, 0.818], ["O", "4e", 0.3044, 0.5197, 0.2348], ["O", "4e", 0.3199, 0.2444, 0.2995], ["O", "4e", 0.3248, 0.1065, 0.45], ["O", "4e", 0.3309, 0.1434, 0.5956], ["O", "4e", 0.3828, 0.6771, 0.4845], ["O", "4e", 0.4144, 0.5104, 0.6422]]}}, "notes_on_the_results": {"notes": ["Another state ties with parallel spins, which are shown by convention.", "The lowest orders that were compared lie within 1 meV per magnetic atom of each other, so in this method the crystal would order only below about 10 K, if at all, unless other pairs of spins couple more strongly.", "Through its 6 O, Cd shares edges with 2 V and 1 P, and corners with 2 V and 3 P. Through its 6 O, V1 shares edges with 1 Cd and 1 V, and corners with 1 V (V–O–V 137°) and 5 P. Through its 6 O, V2 shares an edge with 1 Cd, and corners with 2 Cd, 1 V (V–O–V 137°) and 4 P. Through its 4 O, P1 shares an edge with 1 Cd, and corners with 2 Cd and 4 V. Through its 4 O, P2 shares corners with 1 Cd and 5 V.", "Another structure of this formula, a measured one (COD 1001520) in space group Fdd2, lies 4 meV per atom below the crystal, which counts as a tie, and its volume is about 8% smaller.", "The relaxed crystal is itself among the listed phases, one from the Materials Project, and the Materials Project or the COD lists a sample in its space group.", "The magnetic order is undecided, since the lowest states are too close to rank with confidence.", "The gap depends on the order: in r²SCAN+U and on the same k-points, another state, with opposed spins and no net moment, has a gap that is 0.17 eV wider.", "Occupations of the d shells' natural orbitals, out of 1 for each spin, with U = 1 eV on V: V1, majority 0.99, 0.37, 0.29, 0.27, 0.22 and minority 0.32, 0.23, 0.21, 0.20, 0.08; V2, majority 0.99, 0.35, 0.29, 0.28, 0.23 and minority 0.30, 0.23, 0.21 × 2, 0.08.", "The electrons with a U may settle in several states, and this is the lowest that a search found in this cell.", "The band gap is direct, at the zone-boundary point k = (0.5, 0, 0). Both edges of the gap belong to the majority spin. The valence bands are as high at the zone-boundary point k = (0.5, 0.5, 0), to within 0.01 eV. Here k is in the reciprocal axes of the conventional cell."]}, "run_times": {"relaxation_and_ground_state": ["The learned potential PET-OMat, first guess at the structure, which DFT may not use (60 atoms): 10 s on 4 vCPUs (AMD EPYC).", "r²SCAN+U single point, 2 runs (spin-polarised): 3 s (60 atoms, 12 k-points) and 6 s (120 atoms, 32 k-points) on one H100 GPU.", "r²SCAN+U single point, 4 runs (60 atoms, spin-polarised): from 37 s (8 k-points, light settings) to 2.5 min (56 k-points) on 4 vCPUs, summing to 4.9 min.", "r²SCAN+U single point, 2 runs (60 atoms, 64 k-points, spin-polarised): 75 s to 1.9 min each on 16 vCPUs (AMD EPYC).", "r²SCAN+U search for the lowest filling of the orbitals, 2 runs (60 atoms, 6 k-points, spin-polarised, light settings): 41 to 42 s each on 4 vCPUs.", "r²SCAN+U relaxation (60 atoms, 12 k-points, spin-polarised, 7 steps): 65 s on 16 vCPUs (AMD EPYC).", "r²SCAN+U single point, 50 runs (light settings): from 11 s (60 atoms, 12 k-points) to 70 s (60 atoms, 12 k-points, spin-polarised) on 16 vCPUs, summing to 34 min.", "r²SCAN+U single point with band energies, 2 runs (60 atoms, 64 k-points, spin-polarised): 1.7 min (bands at 42 k-points) and 2.0 min (bands at 55 k-points) on 16 vCPUs (AMD EPYC).", "Together these used 12 vCPU-hours and 10 s of an H100."]}}